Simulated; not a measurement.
{"formula": "BiMgGa2O6", "space_group": "C2/c", "property": "magnetic ground state among collinear orders", "method": {"name": "r²SCAN", "program": "dft", "known_error": "On insulators without a U in our tests, it told rightly whether a magnet has a net moment or is an antiferromagnet in 124 of 135, missed measured ordered moments by 0.4 μB on average, and gave an order to 9 of 22 that really have none. Its competing phases and elements may have used any of our builds. Put on one zero, their energies agreed within 0.13 meV per atom in nine of ten, but about one magnetic run in fifty ended in another state."}, "notes": ["The moments are spins alone, and a site's is that within a sphere whose radius is about 0.4 of its atom's shortest bond.", "A label such as O1 counts that element's sites, in the structure's order.", "The values with spin–orbit coupling rest on a further run, with no atom moved and the spins started along c. All the others leave it out."], "caution": "Some of these results are doubtful; see the notes after them.", "structure": {"cell": {"a": 9.821, "b": 9.445, "c": 5.472, "beta": 99.78}, "sites": [["Bi", "4e", 0, 0.1087, 0.25], ["Mg", "4e", 0, 0.7083, 0.25], ["Ga", "8f", 0.1871, 0.4152, 0.3042], ["O", "8f", 0.1122, 0.2688, 0.1029], ["O", "8f", 0.1187, 0.1012, 0.6383], ["O", "8f", 0.1396, 0.4241, 0.6166]], "relaxed_in": "r²SCAN", "starting_structure": "a calculated one from the Alexandria database"}, "values": {"magnetic_order": "antiferromagnetic", "kind_of_order_is_decided_in_this_method": true, "net_moment_μB_per_formula_unit": 0.0, "site_moments_μB": {"Bi": [0.1, -0.1], "O1": [0.1, -0.1], "O2": [0.22, -0.22]}, "with_spin_orbit": {"sizes_of_spin_moments_μB": {"O": {"from": 0.01, "to": 0.22}}}, "without_it_on_the_same_k_points": {"sizes_of_spin_moments_μB": {"O": {"from": 0.01, "to": 0.22}}}, "list_of_orders": [{"order": "the ground state's order (spins opposed in all of the O2–O2 pairs at 4.27 Å)", "energy_meV_per_magnetic_atom": -7.8}, {"order": "parallel spins", "energy_meV_per_magnetic_atom": 0}, {"order": "no moments", "energy_meV_per_magnetic_atom": 22}]}, "ground_state": {"method": "r²SCAN", "program": "dft", "energy_above_hull_meV_per_atom": 118}, "notes_on_the_results": {"notes": ["By their coarse meshes of k-points, the list's energies can be several meV off.", "Spins are parallel out to 3.34 Å, and opposed in all of the O2–O2 pairs at 4.26 Å and in none at 4.49 Å. The spins form (100) layers 2.3 to 2.5 Å apart, two up and two down.", "This is the lowest state found from 11 collinear starts. The list's distances and energies, per magnetic atom, are from rougher runs with fewer k-points, on the structure relaxed from parallel spins. With the two compared states relaxed and with the full k-points, this state lies 8.2 meV per magnetic atom below parallel spins. The atoms that count as magnetic here are 1/3 of the O.", "The ground state's band edges weren't searched for again with spin–orbit coupling, so its gap with that may be too wide.", "In r²SCAN, a gap as narrow as this crystal's is often half the real one, or less.", "By the formula's charges, its Bi has a partly filled s shell, so in the real crystal those ions may split into two valences, and have no moments. In our tests the lowest forms of BaBiO₃, SrBiO₃ and BiO₂ had two Bi sites and no moments."]}}